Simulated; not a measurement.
{"formula": "Li2Tl2NpTe4", "space_group": "C2/m", "property": "band gap", "method": {"name": "HSE06, without phonons or spin–orbit coupling", "program": "dft", "known_error": "We have no test on such magnets, and in our tests on four magnetic dioxides of actinides HSE06 missed the measured gap by 0.3 eV on average."}, "notes": ["Whether the gap is direct is judged in the zone of the magnetic cell, which is twice as large as the crystal's primitive cell and folds its bands.", "Spin–orbit coupling, which is left out, splits a partly filled f shell, and may change this gap markedly.", "The remaining notes are on the crystal's structure and ground state.", "A partly filled 5f shell has several states in r²SCAN, and a calculation can end in one that is up to 0.1 eV per atom above the lowest, with another gap and another ranking of the magnetic orders.", "The ground state's moments on neptunium are the spins alone, without the orbital moments that spin–orbit coupling brings. The real moments on neptunium, and their order, may be quite different, or they may vanish.", "r²SCAN+rVV10 can choose the wrong magnetic order, or give one to a crystal that really has none."], "values": {"band_gap_eV": 1.3, "gap_type": "indirect", "least_direct_gap_eV": 1.48, "band_gap_with_spin_orbit_eV": null}, "structure": {"cell": {"a": 16.26, "b": 4.499, "c": 8.136, "beta": 111.64}, "sites": [["Li", "4i", 0.3155, 0, 0.0074], ["Tl", "4i", 0.1372, 0, 0.5607], ["Np", "2a", 0, 0, 0], ["Te", "4i", 0.2018, 0, 0.1978], ["Te", "4i", 0.4865, 0, 0.2448]], "relaxed_in": "r²SCAN+rVV10", "starting_structure": "a calculated one from the Alexandria database"}, "ground_state": {"method": "r²SCAN+rVV10", "program": "dft", "energy_above_hull_meV_per_atom": 47, "band_gap_eV": 0.83, "band_gap_with_spin_orbit_eV": 0.63, "magnetic_order": "antiferromagnetic"}, "notes_on_the_results": {"notes": ["HSE06 with spin–orbit coupling isn't set up here for magnets. The change that the coupling makes in r²SCAN+rVV10 would leave a gap of 1.10 eV, but what it does to this partly filled shell there needn't hold in HSE06."]}, "run_times": {"this_property": ["HSE06 single point with band energies, 2 runs (18 atoms, 3×3×3 k-mesh, bands at 10 k-points, spin-polarised): 24 to 69 min each on 32 vCPUs (Intel Xeon).", "PBEsol+U single point, 2 runs (18 atoms, 8 k-points, spin-polarised): 33 s to 7.5 min each on 4 vCPUs (Intel Xeon).", "PBEsol+U search for the lowest filling of the orbitals (18 atoms, 8 k-points, spin-polarised, light settings): 13 min on 4 vCPUs (Intel Xeon).", "Together these used 51 vCPU-hours."]}}